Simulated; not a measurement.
{"formula": "Zr6FeAl2", "space_group": "P-62m", "property": "magnetic moments under pressure", "method": {"name": "r²SCAN, from cells of slightly less and more volume with the shape and atoms relaxed, at 0 K", "program": "dft", "known_error": "In our tests of r²SCAN on three strongly magnetic metals, the net moment's fall with pressure was within 12% of the measured one in two of them, but three times too small in YFe₂, and in 29 crystals whose d ln m/d ln V was 1 or more, another meta-GGA found no magnetic order in half, and typically differed by a factor of two in the rest."}, "notes": ["The remaining notes are on the crystal's structure and ground state.", "r²SCAN puts the magnetic metals Cr, Fe and Co too low in energy beside many of their compounds, so one that has been made can seem unstable, most of all where that element is among its competing phases.", "A non-collinear magnetic order, of which none was calculated, may be lower.", "r²SCAN can give a metal moments that are too large, or that the real one lacks, and can choose the wrong order."], "structure": {"cell": {"a": 7.952, "c": 3.332}, "sites": [["Zr", "3f", 0.3975, 0, 0], ["Zr", "3g", 0.7493, 0, 0.5], ["Fe", "1a", 0, 0, 0], ["Al", "2d", "1/3", "2/3", 0.5]], "relaxed_in": "r²SCAN", "starting_structure": "a measured one from the Crystallography Open Database"}, "values": {"log_moment_slope_with_log_volume": 4.86, "hydrostatic_bulk_modulus_GPa": 102}, "ground_state": {"method": "r²SCAN", "program": "dft", "energy_above_hull_meV_per_atom": 40, "magnetic_order": "antiferromagnetic"}, "notes_on_the_results": {"notes": ["With 2% less and more volume (steps of 0.02 in ln V), and the shape and atoms relaxed, in the same magnetic order, the pressure changes by +2.10 and −1.96 GPa, which is a bulk modulus of 102 GPa. Each 1% of volume changes a by 0.29% and c by 0.41%.", "The integral of the spin density's size, which is 0.31 μB per atom, changes by −9.72% when squeezed and by +9.72% when stretched, so d ln m/d ln V is 4.86."]}, "run_times": {"this_property": ["r²SCAN relaxation in a fixed cell, 6 runs (18 atoms, 240 k-points, spin-polarised): from 63 s (2 steps) to 2.5 min (4 steps) on 16 vCPUs (AMD EPYC), summing to 11 min."]}}